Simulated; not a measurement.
{"formula": "Zr2AuGa3", "space_group": "Cm", "property": "optical response and colour of a metal", "method": {"name": "r²SCAN", "program": "dft", "known_error": "In our tests on 21 metals, its reflectance near 633 nm missed the measured one by 4 percentage points in the median, but by 19 to 28 in copper, TiN and AuAl₂, and in an earlier test by 38 in VN."}, "notes": ["The spectrum is that of independent particles, without local fields or spin–orbit coupling. The free electrons' damping isn't calculated, but taken as 0.1 eV. The transitions between bands are smeared by 0.1 eV, and their lifetimes, which would smooth peaks and dips, are left out.", "A reflectance is a flat surface's at normal incidence, and the colour is that of its mirror reflection in daylight. They and ε are means over polarisations. The film is free-standing and has that mean ε, and the sunlight is AM1.5G. The sphere is far smaller than the wavelength, and a value for a range is a mean over photon energy.", "The lowest plasmon is taken as the first energy at which ε₁ rises through zero with an ε₂ under 2, or under 5 if that zero is sharp. The strongest peak of energy loss can lie far higher. Over 8 eV ε₁ often grazes zero, so the plasmon can be many eV wide, and another zero could have counted. Its energy hasn't been tested against measurement."], "values": {"unscreened_plasma_energy_of_free_electrons_eV": 3.16, "least_unscreened_plasma_energy_over_polarisations_eV": 2.88, "polarisation_of_plasmon_and_onset": "in the direction in which the crystal conducts best", "lowest_plasmon_eV": 15.07, "interband_onset_eV": null, "reflectance_percent": {"450 nm": 50, "550 nm": 50, "633 nm": 49, "650 nm": 50}, "permittivity_at_633_nm": {"ε1": 6.5, "ε2": 20}, "interband_ε2": {"0.5 eV": 49, "0.75 eV": 44, "1 eV": 34, "1.25 eV": 25, "1.5 eV": 22, "2 eV": 20, "3 eV": 16, "5 eV": 13}, "colour_CIELAB": {"L*": 76, "a*": -1, "b*": 0, "C*": 1}, "sunlight_absorbed_by_an_opaque_piece_percent": 46, "daylight_through_a_10_nm_film_percent": 22, "width_of_hyperbolic_range_eV": 0.0, "absorption_of_a_small_sphere_in_water_um2_per_um3": {"400 to 700 nm": 12, "700 to 1350 nm": 5.2}, "mean_interband_ε2_from_800_to_2500_nm": 34}, "structure": {"cell": {"a": 10.158, "b": 4.156, "c": 6.683, "beta": 130.53}, "sites": [["Zr", "2a", 0, 0, 0], ["Zr", "2a", 0.1108, 0, 0.6159], ["Au", "2a", 0.3896, 0, 0.2081], ["Ga", "2a", 0.3933, 0, 0.6097], ["Ga", "2a", 0.7091, 0, 0.4248], ["Ga", "2a", 0.7098, 0, 0.0088]], "relaxed_in": "r²SCAN", "starting_structure": "a guess, made by putting other elements into another crystal's structure, and relaxing or resizing it with learned potentials"}, "ground_state": {"method": "r²SCAN", "program": "dft", "energy_above_hull_meV_per_atom": 16, "magnetic_order": "none"}, "notes_on_the_results": {"notes": ["The free electrons' plasma energy is 3.16 eV (3.6 along c, 2.9 along b and 2.9 perpendicular to the bc plane). The plasmon is given for light polarised in the direction in which the crystal conducts best. That polarisation's ε₁ first rises through zero at 0.60 eV, but with an ε₂ of 50 that is too damped to count as a plasmon. The lowest zero that is sharp, or has little loss, is the plasmon at 15.07 eV.", "For light polarised in the direction in which the crystal conducts best, the ε₂ of the transitions between bands is already over 1 at 0.3 eV, the lowest energy that is looked at, so no onset is given. A clear window, in which it stays under 1 just above the plasmon, is looked for only where the plasmon lies under 5 eV.", "At 633 nm, depending on the polarisation, the reflectance runs from 47 to 53%, a contrast of 5 points by the unrounded values.", "The absorption of a small sphere of it in water has no strong, clear peak between 0.5 and 5 eV, but rises to 40 μm² per μm³ by 5 eV. The sphere's plasmon needs ε₁ near −3.5 and a small ε₂.", "From 2.41 eV to 3.48 eV, ε₁ is negative for one polarisation and positive for another, and that is the widest of several such stretches. But to count as hyperbolic it has to be larger in size than ε₂ in both, and no such range is 0.05 eV wide. Within that stretch it comes nearest at 2.68 eV, where ε is −5.2 + 20i perpendicular to the bc plane and 6.8 + 17i along b."]}, "run_times": {"this_property": ["r²SCAN single point with independent-particle optics (6 atoms, 576 k-points, 144-point k-mesh for the optics, 85 bands, k·p interpolation between the k-points): 70 s on 4 vCPUs (AMD EPYC)."]}}